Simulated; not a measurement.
{"formula": "NdBr3", "space_group": "Cmcm", "property": "band gap", "method": {"name": "HSE06, without phonons or spin–orbit coupling", "program": "our DFT code", "known_error": "In our tests on six semiconductors with 4f electrons in the core, HSE06's gap was narrower than the measured one, mostly an edge of absorption, by 0.35 eV on average and by up to 0.6."}, "notes": ["Real 4f levels can lie within the gap, and absorb light below it.", "Coordinates of k are in the reciprocal axes of the conventional cell.", "The remaining notes are on the crystal's structure and ground state.", "Nd is calculated as trivalent, with its 4f electrons held in the core, so their moment and levels are left out. Its PAW file is pslibrary's, regenerated with an added f projector that was set by agreement with VASP."], "structure": {"cell": {"a": 4.113, "b": 12.658, "c": 9.165}, "sites": [["Nd", "4c", 0, 0.2433, 0.25], ["Br", "4c", 0, 0.5801, 0.25], ["Br", "8f", 0, 0.1447, 0.5648]], "relaxed_in": "r²SCAN+rVV10", "starting_structure": "a calculated one from the Materials Project"}, "values": {"band_gap_eV": 3.65, "gap_type": "indirect", "valence_top_at": "Γ", "conduction_bottom_at": "zone-boundary point k = (0, 1, 0)", "least_direct_gap_eV": 3.86, "least_direct_gap_at": "zone-boundary point k = (0, 1, 0)"}, "ground_state": {"method": "r²SCAN+rVV10", "program": "our DFT code", "energy_above_hull_meV_per_atom": 0, "band_gap_eV": 3.0, "magnetic_order_without_4f_moments": "none"}, "run_times": {"this_property": ["Our DFT code, HSE06 single point (8 atoms, 48 k-points): 22 s on 16 vCPUs (AMD EPYC)."]}}